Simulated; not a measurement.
{"formula": "Ta4W2Al3C3", "space_group": "C2/c", "property": "plasma frequency and Fermi velocity", "method": {"name": "r²SCAN", "program": "The DFT code and BoltzTraP2 26.3.1", "known_error": "In our tests on 28 metals, its plasma frequencies missed the measured ones by 13% in the median and were mostly too high, most of all in the magnets Fe and FeSn, at 1.7 and 2.6 times the measured."}, "notes": ["BoltzTraP2 interpolated the bands from 1313 irreducible k-points. The sums over the Fermi surface are at 300 K, without spin–orbit coupling. The plasma frequency is Drude's, unscreened. All electrons are taken to have one mean free path λ, which isn't calculated. Correlations that make electrons heavier are left out."], "structure": {"cell": {"a": 9.165, "b": 5.291, "c": 14.055, "beta": 102.59}, "sites": [["Ta", "8f", 0.114, 0.0838, 0.0921], ["Ta", "8f", 0.2196, 0.0833, 0.4078], ["W", "8f", 0.054, 0.417, 0.9131], ["Al", "4e", 0, 0.892, 0.25], ["Al", "8f", 0.1543, 0.4292, 0.2501], ["C", "4c", 0.25, 0.25, 0], ["C", "8f", 0.0841, 0.2479, 0.5]], "relaxed_in": "r²SCAN", "starting_structure": "a calculated one from the Open Quantum Materials Database"}, "values": {"plasma_frequency_eV": 3.86, "rms_fermi_velocity_1e5_m_per_s": 5.13, "resistivity_times_mean_free_path_1e-16_ohm_m2": 18.4, "lowest_plasma_frequency_eV": 2.1, "highest_plasma_frequency_eV": 4.55, "resistivity_times_mean_free_path_along_best_axis_1e-16_ohm_m2": 13.9, "resistivity_times_mean_free_path_along_worst_axis_1e-16_ohm_m2": 45.7}, "ground_state": {"method": "r²SCAN", "program": "dft", "energy_above_hull_meV_per_atom": 87, "magnetic_order": "none"}, "notes_on_the_results": {"notes": ["The plasma frequency is 4.55 eV along a, 4.42 along b and 2.10 normal to the ab plane, with a root mean square of 3.86. On their own k-mesh, these sums have 0.30 states per eV and atom at the Fermi level.", "The resistivity times λ is 13.9 × 10⁻¹⁶ Ω m² along a, 14.6 along b and 45.7 normal to the ab plane, with a harmonic mean of 18.4."]}, "run_times": {"this_property": ["r²SCAN single point with band energies, 8 runs (24 atoms, 160 k-points): from 29 s (bands at 482 k-points) to 1.7 min (bands at 657 k-points) on 16 vCPUs, summing to 8.1 min.", "BoltzTraP2, band interpolation and Boltzmann transport, 4 runs (24 atoms): from 4 s (10 bands, 64 irreducible k-points) to 11 s (11 bands, 1,313 irreducible k-points) on 4 vCPUs (AMD EPYC), summing to 24 s.", "Together these used 2.2 vCPU-hours."]}}